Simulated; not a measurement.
{"formula": "NiPdAuIn", "space_group": "Pmmm", "property": "Mössbauer parameters", "of": {"nucleus": "197Au"}, "method": {"name": "r²SCAN", "program": "dft", "known_error": "Those of linear gold(I) were 11 to 38% too small, and those of square-planar gold(III) up to 1.9 mm/s off, most of all where the measured one is near zero."}, "notes": ["Spin–orbit coupling is left out, which can move the gradients at and beside Au and In. In our tests it moved some heavy elements' by next to nothing, and Bi's in Bi₂Se₃ by over half."], "values": {"sites": {"Au": {"isomer_shift_mm_per_s": null, "quadrupole_splitting_mm_per_s": -1.45, "Vzz_1e21_V_per_m2": -13.5, "asymmetry": 0.32, "Vzz_axis": "along a"}}}, "structure": {"cell": {"a": 3.779, "b": 4.017, "c": 4.098}, "sites": [["Ni", "1a", 0, 0, 0], ["Pd", "1g", 0, 0.5, 0.5], ["Au", "1f", 0.5, 0.5, 0], ["In", "1d", 0.5, 0, 0.5]], "relaxed_in": "r²SCAN", "starting_structure": "a calculated one from the Alexandria database"}, "ground_state": {"method": "r²SCAN", "program": "dft", "energy_above_hull_meV_per_atom": 51, "magnetic_order": "none"}, "notes_on_the_results": {"notes": ["The parameters are for atoms at rest. Velocities are for the γ ray of 77.3 keV. The splitting has the sign of eQVzz, for the ground level's tabulated quadrupole moment Q of +547 mb (Stone, IAEA, INDC(NDS)-0833, 2021).", "At Au the isomer shift comes out as +1.75 mm/s.", "By Löwdin's projections in the DFT code, Au's d orbitals hold 9.66 electrons, and dxy + dx²−y² − (dxz + dyz)/2 − dz² is −0.03, with z along the axis of Vzz. These counts move charge from anions to cations, so they compare only between sites with like neighbours, and to about 0.03 electron. A positive imbalance makes Vzz more positive, but uneven p orbitals, which aren't counted, often outweigh it.", "The isomer shift is against a source in Pt, from the density at the nucleus by a straight line that is fitted to the measured shifts of 12 sites. It misses those by nearly a fifth of their range, so the shift isn't given as a value."]}, "run_times": {"this_property": ["r²SCAN single point with electric field gradients (4 atoms, 15,960 k-points): 4.0 min on 4 vCPUs (Intel Xeon).", "r²SCAN single point with electric field gradients on a coarser k-mesh as a check (4 atoms, 6,240 k-points): 83 s on 4 vCPUs (Intel Xeon).", "r²SCAN single point (4 atoms, 3,360 k-points): 42 s on 4 vCPUs (AMD EPYC).", "Together these used 24 vCPU-minutes."]}}